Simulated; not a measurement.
{"formula": "BaMnH2Cl8", "space_group": "C2/m", "property": "refractive index and optical absorption", "method": {"name": "r²SCAN+U+rVV10 by independent particles, moved to HSE06's gap, without excitons, local fields, phonons or spin–orbit coupling", "program": "dft", "known_error": "We have no test on magnets, and in our tests on 54 other crystals with direct gaps over 1.2 eV, it missed the refractive index measured below the gap by 3% on average."}, "notes": ["In a magnet one shift for all transitions is crude, and those within an ion's own shell, which colour many such crystals, are missing. Local fields would lower the index and the absorption most for light polarised perpendicular to its chains.", "The onsets share the error of HSE06's gap. In our tests on 44 magnetic insulators of 3d metals, HSE06 missed the measured gap, mostly an edge of absorption, by 0.7 eV on average, and was usually too wide.", "The remaining notes are on the crystal's structure and ground state.", "In our tests on five chlorides and bromides, the gap in r²SCAN with a U was up to 1.5 eV too narrow.", "r²SCAN+U+rVV10 can choose the wrong magnetic order, or give one to a crystal that really has none."], "caution": "Some of these results are doubtful; see the notes after them.", "structure": {"cell": {"a": 10.228, "b": 6.752, "c": 8.305, "beta": 102.78}, "sites": [["Ba", "2a", 0, 0, 0], ["Mn", "2c", 0, 0, 0.5], ["H", "4i", 0.2764, 0, 0.7652], ["Cl", "4i", 0.2272, 0, 0.5364], ["Cl", "4i", 0.3147, 0, 0.936], ["Cl", "8j", -0.0172, 0.2432, 0.3042]], "relaxed_in": "r²SCAN+U+rVV10 (U = 1.7 eV on Mn)", "starting_structure": "a calculated one from the Alexandria database"}, "values": {"refractive_index_at_long_wavelengths": 1.97, "electronic_permittivity": 3.9, "refractive_index_at_589_nm": 2.19, "refractive_index_at_589_nm_by_polarisation": {"at 3° from b": 2.11, "at 22° from a": 2.19, "at 35° from c": 2.27}, "birefringence_at_long_wavelengths": 0.113, "birefringence_at_589_nm": 0.158, "abbe_number": null, "onset_of_direct_absorption_at_1_per_μm_eV": 2.09, "onset_above_band_gap_eV": 0.02, "onset_of_direct_absorption_at_10_per_μm_eV": 2.69, "direct_absorption_at_589_nm_per_μm": 1.2, "efficiency_of_an_ideal_solar_cell_0.5_μm_thick_by_direct_absorption_percent": 18.4}, "ground_state": {"method": "r²SCAN+U+rVV10", "program": "dft", "energy_above_hull_meV_per_atom": 58, "magnetic_order": "antiferromagnetic"}, "notes_on_the_results": {"notes": ["Every transition is moved up by 0.91 eV, which makes the least direct gap 2.07 eV, as in HSE06. That is also its band gap.", "The transition across r²SCAN+U+rVV10's least direct gap is weak: its Kane energy 2|p|²/m is 0.02 eV, as a mean over polarisations. The first transition at that point whose mean Kane energy is 1 eV or more lies 2.63 eV higher.", "Some polarisation reaches 1 per μm at 2.07 eV, and at 2.31 eV all of them do, a spread of 0.24 eV. The first polarisation lies at 3° from c and the last at 30° from a, 76° apart. In between, the strongest absorption falls back to 1.8 per μm, at 2.26 eV.", "Up to 9 eV, the mean ε₂, smoothed by 0.1 eV, has peaks of 2.7 at 3.1 eV, 4.7 at 4.8 eV and 1.9 at 7.3 eV.", "Light of 589 nm lies above the direct gap, so the index there is the real part of a complex one, which we haven't tested and which can change fast with the wavelength. The mean index rises by 0.2473 from 656 to 486 nm, for an Abbe number of 4.8, which doesn't count, since the crystal absorbs at or near those wavelengths.", "Sunlight (AM1.5G) offers 13.1 mA/cm² above the band gap of 2.07 eV, of which a film 500 nm thick on a mirror, with no reflection at its front, absorbs 11.3. With only the radiative loss of a perfect absorber with that gap, a film's efficiency would be 18.4%."]}, "run_times": {"this_property": ["HSE06 single point with band energies (24 atoms, 18 k-points, bands at 7 k-points, spin-polarised): 50 s on 32 vCPUs (Intel Xeon).", "r²SCAN+U+rVV10 single point with independent-particle optics (24 atoms, 72 k-points, 207 bands, k·p interpolation between the k-points, spin-polarised): 2.1 min on 16 vCPUs (Intel Xeon).", "r²SCAN+U+rVV10 single point with independent-particle optics (24 atoms, 72 k-points, 1 k-point for the optics, 55 empty bands, spin-polarised): 88 s on 16 vCPUs (Intel Xeon).", "Together these used 83 vCPU-minutes."]}}